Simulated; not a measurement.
{"formula": "Ca3TaN3", "space_group": "Cmcm", "property": "core-level shift in X-ray photoemission", "of": {"line": "N 1s", "reference": "TiN, in space group 225"}, "method": {"name": "r²SCAN without spin–orbit coupling, with a core electron taken out of one atom in a supercell of 28 atoms, and the valence electrons relaxed (ΔSCF). Our own script subtracts the reference crystal's result", "program": "VASP 6.6.1, with our DFT code and pydefect 0.10.1 for a charged supercell's images", "known_error": "In our tests on 31 lines of mostly covalent crystals with a gap and no oxygen or halogen, it missed the measured shifts by 0.3 eV on average, usually too high, and by about 0.9 in diamond, AlN and ZnS, while in ionic oxides most shifts were about 1 eV too high."}, "notes": ["The hole leaves the supercell charged. The screening part includes a correction of +0.34 eV for its periodic images, with the electrons' permittivity of 5.5 to 15.0 that our DFT code gives in r²SCAN.", "Counted from the valence band's top, as the known error's measurements of such crystals are too, a shift tells as much of that top as of the atom's charge. Counted from the Fermi level, as most spectra are, the line would lie higher by up to that top's real distance from the conduction band. The top is r²SCAN's, whose error differs between kinds of state, so a small shift between two crystals with unlike tops may be the functional's.", "The sites of N are numbered as the structure lists them, and a value without a site is the mean over its atoms.", "A positive shift is a higher binding energy than the reference's. The initial-state part is from the level's depth in the ground state, and the screening part is positive where the hole is screened less well than in the reference. Satellites, vibrations and surfaces are left out.", "The level's depth is from the crystal's own cell, and the screening part from two runs of the supercell with the same settings, with the hole and without. There the hole's atom is a species of its own, and the others may have softer PAW files.", "The reference was calculated at its measured structure."], "structure": {"cell": {"a": 8.738, "b": 10.627, "c": 5.146}, "sites": [["Ca", "4c", 0, 0.107, 0.25], ["Ca", "8g", 0.2194, 0.3889, 0.25], ["Ta", "4c", 0, 0.6918, 0.25], ["N", "4c", 0, 0.874, 0.25], ["N", "8g", 0.2032, 0.6174, 0.25]], "relaxed_in": "r²SCAN", "starting_structure": "a calculated one, made by putting other elements into a structure from the Materials Project or the Crystallography Open Database and relaxing it with the learned potential PET-OMat"}, "values": {"binding_energy_from_the_valence_band_top_eV": 395.54, "binding_energy_shift_eV": -1.63, "initial_state_part_eV": -2.06, "screening_part_eV": 0.43, "binding_energy_from_the_valence_band_top_by_site_eV": {"N1": 395.76, "N2": 395.43}, "binding_energy_shift_by_site_eV": {"N1": -1.41, "N2": -1.74}, "initial_state_part_by_site_eV": {"N1": -1.95, "N2": -2.11}, "screening_part_by_site_eV": {"N1": 0.54, "N2": 0.37}, "counted_from": "the valence band's top", "reference_counted_from": "the Fermi level"}, "ground_state": {"method": "r²SCAN", "program": "our DFT code", "energy_above_hull_meV_per_atom": 17, "magnetic_order": "none"}, "notes_on_the_results": {"notes": ["The remaining notes are on the crystal's structure and ground state.", "At its size, the gap in r²SCAN is typically 20 to 40% too narrow, by our tests, and can be under half the real one."]}, "run_times": {"this_property": ["Our DFT code, r²SCAN DFPT permittivity and Born charges with their ground state (14 atoms, 128 k-points, 250-point k-mesh for the density and further k-points of its own for the field's response): 3.2 min on 16 vCPUs (Intel Xeon).", "pydefect, image-charge correction: 1 s on 4 vCPUs (AMD EPYC).", "Its runs, timed or not, include those on its reference."]}}